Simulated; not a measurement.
{"title": "The residual resistivity of W (bcc) with Pt on sites of W, 3.0 for each 100 of all its sites", "composition, at.%": {"W": 97.0, "Pt": 3.0}, "the perfect crystal": "W (bcc), Im-3m (229)", "series": ["The residual resistivity of W (bcc) with Pt on sites of W", "The residual resistivity of W (bcc) with defects, about 3 for each 100 of all the crystal's sites", "The residual resistivity of metals with Pt on sites of the host, about 3 for each 100 of all the crystal's sites"], "method": "The Kubo–Greenwood formula, summed by our own script on the levels and velocities of plane-wave PAW DFT in VASP 6.6.1, in r²SCAN, PBEsol and LDA, all on structures that PBEsol relaxed at 400 eV on 2×2×2 k-points. Each method has one self-consistent run on each cell, on 8 other inequivalent k-points, at 400 eV, with a Gaussian smearing of 0.1 eV and the PBE PAW datasets W and Pt. The runs have no spin, and no moments were tried. A periodic cell conducts perfectly by itself, so each one's conductivity, as a mean over directions, was summed with an added scattering rate η of 0.1 to 0.5 eV (a Lorentzian's half width), and fitted to 1/(ρ + aη) + cη. The result is the cells' mean ρ, and the extrapolation is our own. The atoms are at rest, so it leaves out phonons, as well as grain boundaries, surfaces, spin–orbit coupling and localisation beyond the cell.", "structures found by": "Three supercells of different shapes each had 200 W sites. In each, 6 random W atoms were replaced by Pt. Each cell was shaken and relaxed on the learned potential PET-MAD, and PBEsol then relaxed its atoms and its cell. The disorder is frozen in, and wasn't annealed. We didn't calculate whether the crystal would hold so much, or would hold it in this form, so a real film may instead have other defects, clusters or a second phase.", "our tests": "We compared about 680 of our results with about 3 defects for each 100 sites, in PBEsol, with the dilute limit by another method and program, which they needn't match exactly. In hosts with ample carriers, about 530 defects with no spin gave a median of 0.99 times that limit, with four fifths between 0.78 and 1.22 times, and all between 0.3 and 2.5. Another 70 weak scatterers, whose limit is under 5 µΩ·cm, gave 0.8 to 2.3 times, and 34 that were run with spin 0.2 to 1.9. In semimetals and other hosts with few carriers, 46 gave 0.1 to 3.3 times. That leaves out the cases that we call unresolved and ten whose guests lay in another place, and no larger amount was compared. The functionals share these errors, so their spread is no bound on them.", "lab check": "This method narrowly passed its lab check on crystals. r²SCAN (or PBEsol, for three with moments) was off by a factor of 1.32 on average, where our limit for passing is 1.35, against the measured residual resistivities of 21 crystals with 2 to 26% of vacancies or solutes. It gave 0.6 to 1.3 times the measured value, but 3.5 times for one nitride whose perfect crystal is unstable. It put in the right order all ten pairs that differ only in amount, and whose measured values differ by over 20%. None had interstitials or exchanged atoms, and none was of NiAl, TiN, Ru, Mo, Rh or Ir.", "results": {"r²SCAN": {"the residual resistivity, in µΩ·cm": 23.8, "the same from each cell alone, µΩ·cm": [25.0, 23.5, 22.8], "the same from η of 0.2 to 0.6 eV, µΩ·cm": 26.5, "the same for the perfect crystal, which should give zero, µΩ·cm": 0.1, "states at the Fermi level, per eV and atom": 0.48, "the perfect crystal's states there": 0.4}, "PBEsol": {"the residual resistivity, in µΩ·cm": 23.0, "the same from each cell alone, µΩ·cm": [23.1, 24.3, 21.7], "the same from η of 0.2 to 0.6 eV, µΩ·cm": 25.3, "the same for the perfect crystal, which should give zero, µΩ·cm": 0.1, "states at the Fermi level, per eV and atom": 0.53, "the perfect crystal's states there": 0.44}, "LDA": {"the residual resistivity, in µΩ·cm": 21.5, "the same from each cell alone, µΩ·cm": [21.8, 21.9, 20.8], "the same from η of 0.2 to 0.6 eV, µΩ·cm": 23.7, "the same for the perfect crystal, which should give zero, µΩ·cm": 0.1, "states at the Fermi level, per eV and atom": 0.54, "the perfect crystal's states there": 0.45}}, "the methods' range, as % of their mean": 10, "the resistivity over the number of defects for each 100 of all the sites, µΩ·cm": {"r²SCAN": 7.9, "PBEsol": 7.7, "LDA": 7.2}, "each element's rough share of the states at the Fermi level within the atoms' spheres, in r²SCAN, %": {"W": 94, "Pt": 6}, "the relaxed cells, in PBEsol": {"density, g/cm³": 19.7, "the perfect crystal's density, g/cm³": 19.7, "swelling over the perfect crystal with as many sites, % by volume (unsure by 0.5 points or more)": -0.1, "the largest principal strain of any cell against the perfect crystal, at equal volumes, % (unsure by up to 2 points)": 0.1, "rms move of the atoms from their sites, Å": 0.03, "shortest and typical distance from an atom of the first element to the nearest of the second, Å": {"Pt–Pt": [2.88, 5.31], "Pt–W": [2.68, 2.73], "W–W": [2.64, 2.7]}}, "the first cell": {"vectors, Å": [[-3.143, -6.285, -12.573], [3.142, -12.569, 6.286], [-14.145, -1.572, 4.716]], "atoms, Å": [["W", -9.46, -18.87, -3.12], ["W", -7.86, -17.31, -4.73], ["W", -6.29, -15.72, -6.28], ["W", -6.26, -18.84, -3.11], ["W", -4.72, -17.28, -4.71], ["W", -3.15, -15.71, -6.28], ["W", -1.57, -14.14, -7.86], ["W", -1.57, -17.28, -4.72], ["W", -14.15, -14.14, -4.71], ["W", -12.58, -12.56, -6.28], ["W", -14.15, -17.28, -1.57], ["W", -12.57, -15.72, -3.14], ["W", -11.0, -14.14, -4.72], ["W", -9.44, -12.6, -6.3], ["W", -7.85, -11.0, -7.81], ["W", -6.3, -9.43, -9.43], ["W", -4.73, -7.85, -10.99], ["W", -12.58, -18.85, 0.01], ["W", -11.03, -17.3, -1.59], ["W", -9.43, -15.73, -3.1], ["W", -7.86, -14.12, -4.72], ["W", -6.26, -12.6, -6.3], ["W", -4.71, -11.0, -7.85], ["W", -3.14, -9.43, -9.43], ["W", -7.84, -17.31, -1.6], ["W", -6.29, -15.71, -3.14], ["W", -4.71, -14.14, -4.71], ["W", -3.14, -12.57, -6.29], ["W", -1.57, -11.0, -7.87], ["W", -4.7, -17.28, -1.56], ["W", -3.15, -15.71, -3.14], ["W", -1.56, -14.14, -4.72], ["W", 0.0, -15.71, -3.14], ["W", -15.72, -9.43, -6.28], ["W", -14.17, -7.82, -7.84], ["W", -14.13, -11.0, -4.71], ["W", -12.56, -9.4, -6.32], ["W", -10.99, -7.83, -7.89], ["W", -14.15, -14.14, -1.57], ["W", -12.58, -12.56, -3.15], ["W", -10.96, -11.0, -4.71], ["W", -9.46, -9.4, -6.31], ["W", -7.86, -7.86, -7.86], ["W", -6.29, -6.29, -9.43], ["W", -12.54, -15.71, 0.0], ["W", -11.04, -14.12, -1.59], ["W", -9.45, -12.6, -3.12], ["W", -6.26, -9.4, -6.31], ["W", -4.71, -7.85, -7.87], ["W", -3.14, -6.28, -9.43], ["W", -11.03, -17.3, 1.59], ["W", -7.84, -14.12, -1.6], ["W", -6.26, -12.58, -3.13], ["W", -4.76, -11.0, -4.7], ["W", -3.14, -9.43, -6.29], ["W", -15.71, -9.43, -3.14], ["W", -7.84, -17.31, 1.59], ["W", -6.33, -15.71, 0.0], ["W", -4.71, -14.15, -1.56], ["W", -3.14, -12.57, -3.15], ["W", -1.58, -11.0, -4.72], ["W", -3.16, -15.71, 0.0], ["W", -1.56, -14.15, -1.58], ["W", 0.0, -12.57, -3.14], ["W", 0.0, -15.71, 0.0], ["W", -14.14, -7.86, -4.72], ["W", -12.57, -6.24, -6.28], ["W", -14.14, -11.0, -1.57], ["W", -12.57, -9.43, -3.16], ["W", -11.01, -7.86, -4.73], ["W", -9.42, -6.28, -6.28], ["W", -12.58, -12.57, 0.0], ["W", -11.0, -11.0, -1.57], ["W", -9.45, -9.4, -3.12], ["W", -7.86, -7.89, -4.72], ["W", -6.29, -6.28, -6.28], ["W", -4.72, -4.71, -7.86], ["W", -12.57, -15.71, 3.14], ["W", -11.03, -14.12, 1.6], ["W", -9.43, -12.61, 0.0], ["W", -7.86, -10.99, -1.61], ["W", -6.26, -9.41, -3.12], ["W", -4.72, -7.86, -4.71], ["W", -3.14, -6.28, -6.28], ["W", -9.43, -15.71, 3.1], ["W", -7.83, -14.11, 1.6], ["W", -6.31, -12.6, -0.03], ["W", -4.72, -11.0, -1.53], ["W", -3.14, -9.43, -3.15], ["W", -1.58, -7.87, -4.72], ["W", -6.28, -15.71, 3.16], ["W", -4.71, -14.1, 1.59], ["W", -3.12, -12.59, -0.02], ["W", -1.57, -11.0, -1.57], ["W", -14.14, -11.0, 1.57], ["W", -1.58, -14.14, 1.57], ["W", 0.0, -12.57, 0.0], ["W", 1.56, -14.13, 1.56], ["W", -15.72, -6.29, -3.14], ["W", -14.15, -7.86, -1.57], ["W", -12.57, -6.29, -3.13], ["W", -12.57, -9.43, 0.0], ["W", -11.01, -7.85, -1.57], ["W", -9.42, -6.29, -3.14], ["W", -7.86, -4.71, -4.71], ["W", -12.58, -12.55, 3.15], ["W", -10.99, -11.0, 1.57], ["W", -9.42, -9.45, 0.0], ["W", -7.87, -7.85, -1.58], ["W", -6.28, -6.28, -3.14], ["W", -4.72, -4.71, -4.72], ["W", -11.0, -14.14, 4.72], ["W", -9.43, -12.56, 3.14], ["W", -7.82, -10.99, 1.56], ["W", -6.31, -9.4, -0.02], ["W", -4.71, -7.85, -1.56], ["W", -3.14, -6.29, -3.14], ["W", -1.57, -4.71, -4.72], ["W", -9.43, -15.71, 6.27], ["W", -7.87, -14.15, 4.72], ["W", -6.3, -12.59, 3.18], ["W", -3.12, -9.4, -0.03], ["W", -1.56, -7.85, -1.58], ["W", -4.72, -14.14, 4.76], ["W", -3.12, -12.59, 3.17], ["W", -1.62, -11.0, 1.57], ["W", 0.0, -9.43, 0.0], ["W", -1.56, -14.15, 4.73], ["W", 0.0, -12.57, 3.15], ["W", 1.55, -11.0, 1.57], ["W", -14.15, -4.71, -1.57], ["W", -14.17, -7.88, 1.55], ["W", -12.58, -6.29, 0.03], ["W", -11.01, -4.72, -1.59], ["W", -12.57, -9.38, 3.14], ["W", -10.97, -7.88, 1.55], ["W", -9.42, -6.29, 0.0], ["W", -7.86, -4.71, -1.58], ["W", -6.29, -3.14, -3.14], ["W", -11.01, -11.0, 4.71], ["W", -9.43, -9.41, 3.14], ["W", -7.86, -7.84, 1.57], ["W", -6.28, -6.29, 0.0], ["W", -4.69, -4.72, -1.57], ["W", -3.15, -3.14, -3.14], ["W", -10.99, -14.14, 7.86], ["W", -9.44, -12.57, 6.28], ["W", -7.87, -10.99, 4.7], ["W", -6.31, -9.4, 3.17], ["W", -4.72, -7.9, 1.58], ["W", -3.14, -6.28, 0.0], ["W", -1.52, -4.71, -1.57], ["W", -7.85, -14.12, 7.84], ["W", -6.33, -12.55, 6.27], ["W", -4.72, -11.0, 4.68], ["W", -3.12, -9.4, 3.17], ["W", -1.58, -7.86, 1.58], ["W", -0.02, -6.31, 0.02], ["W", -3.12, -12.55, 6.27], ["W", -1.56, -10.99, 4.71], ["W", 0.0, -9.43, 3.14], ["W", 0.0, -12.57, 6.29], ["W", 1.57, -11.0, 4.71], ["W", -14.17, -4.69, 1.55], ["W", -11.0, -4.71, 1.47], ["W", -9.44, -3.15, 0.01], ["W", -12.57, -9.43, 6.29], ["W", -10.98, -7.87, 4.74], ["W", -9.47, -6.24, 3.15], ["W", -7.84, -4.7, 1.55], ["W", -6.26, -3.18, -0.02], ["W", -11.0, -11.0, 7.86], ["W", -9.42, -9.43, 6.3], ["W", -7.87, -7.86, 4.71], ["W", -6.3, -6.28, 3.14], ["W", -4.71, -4.73, 1.59], ["W", -3.15, -3.14, 0.0], ["W", -1.56, -1.57, -1.57], ["W", -9.44, -12.59, 9.42], ["W", -7.86, -10.99, 7.86], ["W", -6.28, -9.43, 6.31], ["W", -4.72, -7.86, 4.72], ["W", -3.15, -6.28, 3.14], ["W", -1.58, -4.71, 1.57], ["W", -0.02, -3.12, 0.02], ["W", -1.56, -7.86, 4.72], ["W", 0.0, -6.29, 3.15], ["W", -12.53, -3.19, 3.14], ["W", -12.59, -6.3, 6.26], ["W", -11.0, -4.72, 4.8], ["W", -7.82, -4.74, 4.74], ["W", -6.3, -3.17, 3.16], ["W", -4.76, -1.58, 1.58], ["W", -14.14, -1.57, 4.72], ["Pt", -7.87, -10.99, -4.73], ["Pt", -9.41, -15.69, -0.01], ["Pt", -4.72, -11.0, 1.57], ["Pt", -12.57, -6.28, 3.14], ["Pt", -9.47, -3.2, 3.2], ["Pt", -7.82, -1.52, 1.54]]}, "run_times": ["relaxations with the learned potential PET-MAD, and not DFT, 4 runs (200 atoms): 21 to 25 s each on 4 vCPUs (AMD EPYC).", "PBEsol relaxation, in VASP, 4 runs (200 atoms): 775 to 2,499 s each on 32 vCPUs (AMD EPYC, Intel Xeon).", "r²SCAN single point with optical matrix elements, in VASP, 6 runs (200 atoms): 2,029 to 5,889 s each on 32 vCPUs (AMD EPYC, Intel Xeon).", "PBEsol single point with optical matrix elements, in VASP, 6 runs (200 atoms): 1,462 to 3,423 s each on 32 vCPUs (AMD EPYC, Intel Xeon).", "LDA single point with optical matrix elements, in VASP, 6 runs (200 atoms): 1,051 to 3,857 s each on 32 vCPUs (AMD EPYC, Intel Xeon)."]}